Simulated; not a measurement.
{"formula": "Sr2Ca6Mg", "space_group": "C2/m", "property": "Bader charges", "method": {"name": "r²SCAN, with Bader's analysis of the density", "program": "our DFT code", "known_error": "In our tests on over 100 crystals, our DFT code's and VASP's mean charges of an element differed by 0.01 e in the median, and by about 0.3 e at most, in perchlorates, where our DFT code's match a calculation with all the electrons."}, "notes": ["Sites are numbered by element in the order of the structure's list, and are given only where an element's atoms differ by 0.05 e or more.", "A Bader charge is not an oxidation state: in a salt it's usually smaller, and in an alloy it also counts how the atoms share the space.", "Our own script averages the atoms' charges, and gives any maximum of the density on a bond between two like atoms of a non-metal or metalloid to those atoms.", "Electrons between the atoms, as in an electride, count as an atom's unless the density has a maximum there."], "structure": {"cell": {"a": 9.922, "b": 19.43, "c": 4.112, "beta": 100.43}, "sites": [["Sr", "4g", 0, 0.1504, 0], ["Ca", "4i", 0.3144, 0, 0.1619], ["Ca", "8j", 0.1589, 0.3317, 0.323], ["Mg", "2c", 0, 0, 0.5]], "relaxed_in": "r²SCAN", "starting_structure": "a calculated one from the Alexandria database"}, "values": {"mean_charges_e": {"Sr": 0.93, "Ca": 0.02, "Mg": -1.96}, "charges_of_unlike_sites_e": {"Ca1": 0.92, "Ca2": -0.43}, "mean_basin_volumes_Å3": {"Sr": 30.5, "Ca": 44.0, "Mg": 65.1}}, "ground_state": {"method": "r²SCAN", "program": "our DFT code", "energy_above_hull_meV_per_atom": 66, "magnetic_order": "none"}, "run_times": {"this_property": ["Our DFT code, r²SCAN single point with Bader charges (9 atoms, 240 k-points): 18 s on 16 vCPUs (Intel Xeon)."]}}